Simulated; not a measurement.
{"material": "amorphous Si₈₇Al₁₃ oxynitride with 22% N", "family": "silicate glasses and oxynitrides", "design": {"base": "Si", "second": "Al", "second_percent": 13, "third": null, "third_percent": 0, "fourth": null, "fourth_percent": 0, "nitrogen": 22}, "nominal_atomic_percent": {"Al": 4.74, "N": 13.98, "O": 49.57, "Si": 31.71}, "method": "One cell of this glass, which learned potentials quenched from the melt and DFT then relaxed. One cell's values scatter about the glass's. Springs kept the hot anions from pairing. So fast a quench leaves more disorder than a real glass has, and the composition may really crystallise or unmix. VASP then calculated the cells in r²SCAN+rVV10 at one k-point, without spin. A cell counts as relaxed if no force is over 0.15 eV/Å. A learned potential proposes how the ions follow a strain or a field, and directions in which it slides are pinned. That can leave one cell's modulus a fifth too high. The moduli are Voigt's averages, an upper bound. Neighbours are counted within 1.32 times the cation's usual distance to its three nearest anions, and their means are over the cations. The mean bond length averages each kind of bond's median. The formation energy is from the elements' crystals and molecules, whose runs had their own cutoff and k-meshes, with no correction. The electrons' responses are plain r²SCAN's. The spectrum is of independent electrons on a finer mesh, with the empty bands raised by HSE06's shift. Tauc's line is fitted where α is 30,000 to 200,000 per cm, and no gap is given where it ends well below the cells' lowest transitions. The index is at 633 nm, from ε∞ in a finite field, with that spectrum's dispersion.", "check_against_measurements": {"summary": "Against measurements on dense films and bulk glasses of oxides and oxynitrides, this method's mean error, and its root-mean-square error in a change, were: density 1% low and 5% (45 cases); Young's modulus 18% low and 21% (29 cases); index 1% high and 3% (34 cases); dielectric constant κ 3% low and 37% (76 cases); Tauc gap 13% low and 23% (31 cases, and 1 with no value). Over amorphous materials of all sorts, they were 1% high and 2% for 50 bond lengths, and 1% high and 13% for 53 coordination numbers. No formation energy or thermal conductivity was compared.", "properties": {"density": {"bar": "met", "least_change_taken_as_resolved": "12%"}, "Young's modulus": {"bar": "missed, with an error in a change of 21% (23% among films), against a bar of 11% and 64% for predicting no change", "least_change_taken_as_resolved": "26%"}, "refractive index": {"bar": "missed, with an error in a change of 4.1% among films, against a bar of 3.5% and 19% for predicting no change", "least_change_taken_as_resolved": "7%"}, "dielectric constant κ": {"bar": "missed, with an error in a change of 37% (45% among films), against a bar of 15% and 90% for predicting no change", "least_change_taken_as_resolved": "57%"}, "Tauc gap": {"bar": "missed, with an error in a change of 23%, against a bar of 9% and 39% for predicting no change", "least_change_taken_as_resolved": "26%"}, "mean bond length": {"bar": "missed, with an error in a change of 2.7% among films, against a bar of 2% and 22% for predicting no change", "least_change_taken_as_resolved": "4%"}, "mean coordination number": {"bar": "missed, with an error in a change of 13% (15% among films), against a bar of 10% and 69% for predicting no change", "least_change_taken_as_resolved": "17%"}}}, "atoms_in_the_cell": {"Al": 4, "N": 14, "O": 49, "Si": 32}, "density_g_per_cm3": 2.396, "youngs_modulus_gpa": 76.818, "mean_coordination": 3.972, "mean_bond_length_angstrom": 1.67, "formation_energy_ev_per_atom": -2.456, "bulk_modulus_gpa": 51.388, "shear_modulus_gpa": 30.706, "failures": [], "structure_from_the_learned_potential": {"cubic_cell_side_angstrom": 11.176, "positions_angstrom": {"Al": [[8.472, 6.066, 1.727], [8.669, 1.452, 6.573], [0.447, 7.973, 1.799], [6.782, 8.272, 0.899]], "N": [[4.979, 2.379, 1.93], [5.91, 9.11, 10.687], [4.457, 0.085, 6.45], [2.176, 4.263, 7.874], [9.161, 1.56, 1.903], [1.884, 7.207, 0.919], [1.891, 5.8, 5.417], [9.901, 1.254, 5.16], [8.042, 10.172, 0.847], [5.179, 1.216, 4.419], [4.49, 2.876, 6.574], [2.603, 10.701, 4.338], [5.094, 0.219, 0.002], [3.428, 5.894, 10.053]], "O": [[1.531, 9.554, 1.897], [8.445, 5.655, 5.272], [10.645, 6.912, 5.28], [4.0, 10.303, 8.839], [1.96, 10.635, 7.041], [0.882, 7.496, 3.361], [9.546, 9.856, 9.744], [8.551, 4.371, 1.634], [9.022, 3.269, 6.184], [9.218, 10.487, 3.327], [6.95, 1.448, 6.544], [7.49, 7.4, 7.797], [1.303, 4.879, 10.677], [8.293, 9.879, 7.469], [5.352, 4.5, 0.22], [1.76, 8.382, 5.702], [3.069, 9.377, 10.917], [0.559, 2.445, 1.037], [7.828, 7.005, 0.504], [0.536, 3.388, 5.65], [2.976, 0.486, 1.803], [9.319, 0.941, 8.087], [0.874, 6.585, 8.866], [7.374, 0.124, 9.62], [3.055, 1.573, 8.324], [4.524, 5.672, 6.333], [3.168, 4.792, 1.507], [10.647, 11.069, 0.56], [4.114, 4.488, 4.316], [8.482, 8.23, 5.458], [10.288, 8.492, 0.846], [0.398, 0.467, 2.969], [4.622, 3.787, 8.982], [6.536, 4.029, 5.394], [4.053, 7.165, 4.118], [10.886, 5.22, 7.19], [0.068, 10.131, 5.079], [5.086, 9.584, 4.299], [6.292, 5.9, 9.527], [9.225, 5.981, 9.162], [7.31, 2.78, 3.333], [7.543, 4.745, 7.669], [9.123, 6.909, 3.084], [6.251, 7.928, 2.549], [3.959, 8.792, 2.091], [10.057, 7.842, 7.617], [9.878, 3.552, 3.674], [6.757, 0.399, 2.552], [3.453, 2.529, 0.088]], "Si": [[1.953, 5.373, 9.238], [4.24, 3.649, 1.034], [3.534, 3.107, 7.984], [4.895, 8.312, 3.317], [0.992, 7.178, 4.902], [7.879, 4.469, 6.144], [10.279, 2.895, 5.086], [10.418, 0.009, 4.191], [9.687, 9.818, 0.179], [8.29, 0.085, 2.205], [4.113, 1.275, 0.904], [6.044, 1.785, 3.088], [1.939, 10.929, 2.77], [5.407, 1.48, 6.112], [2.436, 5.712, 0.365], [2.731, 8.629, 1.099], [10.788, 1.306, 1.358], [9.164, 6.968, 4.679], [8.671, 10.819, 8.749], [8.591, 8.347, 7.083], [4.977, 4.218, 5.695], [7.641, 6.035, 8.656], [8.728, 3.096, 2.578], [4.943, 5.08, 9.924], [1.112, 4.662, 6.527], [6.673, 10.645, 10.924], [10.541, 6.424, 8.259], [4.45, 9.968, 10.351], [3.337, 0.071, 7.71], [3.559, 5.9, 4.988], [1.607, 9.983, 5.6], [4.303, 10.932, 4.767]]}}, "structure_relaxed_by_dft": {"cubic_cell_side_angstrom": 11.124, "positions_angstrom": {"Al": [[8.469, 6.036, 1.662], [8.642, 1.466, 6.557], [0.4, 7.921, 1.84], [6.77, 8.231, 0.873]], "N": [[4.952, 2.369, 1.93], [5.882, 9.046, 10.615], [4.419, 0.072, 6.434], [2.17, 4.239, 7.862], [9.126, 1.541, 1.875], [1.819, 7.153, 0.947], [1.888, 5.761, 5.41], [9.842, 1.244, 5.125], [8.002, 10.111, 0.819], [5.168, 1.207, 4.415], [4.456, 2.846, 6.568], [2.576, 10.636, 4.334], [5.05, 0.193, 0.006], [3.397, 5.869, 10.043]], "O": [[1.496, 9.513, 1.885], [8.349, 5.631, 5.147], [10.589, 6.818, 5.248], [3.956, 10.224, 8.801], [1.906, 10.625, 7.03], [0.911, 7.538, 3.404], [9.496, 9.797, 9.664], [8.54, 4.346, 1.585], [8.994, 3.273, 6.138], [9.158, 10.409, 3.302], [6.928, 1.429, 6.546], [7.456, 7.421, 7.747], [1.259, 4.853, 10.632], [8.283, 9.89, 7.371], [5.33, 4.513, 0.257], [1.74, 8.334, 5.769], [3.028, 9.295, 10.866], [0.594, 2.435, 1.069], [7.81, 6.967, 0.444], [0.55, 3.35, 5.635], [2.961, 0.477, 1.8], [9.314, 0.983, 8.072], [0.889, 6.589, 8.817], [7.333, 0.127, 9.549], [3.058, 1.554, 8.339], [4.516, 5.639, 6.326], [3.13, 4.77, 1.541], [10.61, 11.02, 0.519], [4.096, 4.45, 4.303], [8.453, 8.205, 5.379], [10.236, 8.449, 0.83], [0.381, 0.453, 2.96], [4.618, 3.773, 8.97], [6.503, 3.962, 5.384], [4.045, 7.126, 4.11], [10.833, 5.195, 7.172], [0.046, 10.052, 5.057], [5.074, 9.544, 4.264], [6.256, 5.897, 9.472], [9.189, 6.01, 9.136], [7.293, 2.774, 3.314], [7.541, 4.783, 7.61], [9.153, 6.887, 3.003], [6.238, 7.867, 2.523], [3.929, 8.728, 2.074], [10.024, 7.834, 7.544], [9.864, 3.537, 3.632], [6.716, 0.399, 2.52], [3.43, 2.533, 0.088]], "Si": [[1.936, 5.359, 9.205], [4.214, 3.642, 1.056], [3.522, 3.086, 7.985], [4.882, 8.262, 3.293], [0.994, 7.144, 4.927], [7.846, 4.465, 6.089], [10.247, 2.877, 5.046], [10.352, 11.114, 4.169], [9.644, 9.767, 0.148], [8.244, 0.071, 2.177], [4.088, 1.269, 0.896], [6.022, 1.782, 3.083], [1.922, 10.87, 2.766], [5.385, 1.457, 6.112], [2.387, 5.671, 0.393], [2.68, 8.563, 1.106], [10.749, 1.298, 1.332], [9.13, 6.933, 4.61], [8.645, 10.795, 8.685], [8.562, 8.346, 7.006], [4.952, 4.177, 5.69], [7.61, 6.058, 8.617], [8.704, 3.078, 2.546], [4.921, 5.077, 9.9], [1.111, 4.628, 6.515], [6.629, 10.59, 10.846], [10.502, 6.426, 8.218], [4.413, 9.879, 10.303], [3.301, 0.064, 7.695], [3.547, 5.866, 4.98], [1.58, 9.931, 5.604], [4.282, 10.875, 4.755]]}}, "run_times": ["melt and quench on the learned potential PET-MAD-S 1.6 (with VASP's single points, to correct its pressure), 6 runs (96 to 104 atoms): 5,469 to 7,789 s each on 4 vCPUs (AMD EPYC).", "r²SCAN+rVV10 relaxation in VASP, 6 runs (96 to 104 atoms): 220 to 524 s each on 16 vCPUs (AMD EPYC, Intel Xeon).", "r²SCAN response to a field in VASP, 4 runs (96 to 104 atoms): 1,194 to 2,447 s each on 16 vCPUs (AMD EPYC, Intel Xeon).", "r²SCAN+rVV10 force constants in VASP, 4 runs (96 to 104 atoms): 389 to 604 s each on 16 vCPUs (AMD EPYC, Intel Xeon).", "r²SCAN+rVV10 elastic constants in VASP, 6 runs (96 to 104 atoms): 537 to 1,073 s each on 16 vCPUs (AMD EPYC, Intel Xeon).", "HSE06 levels in VASP, 4 runs (96 to 104 atoms): 106 to 133 s each on 16 vCPUs (AMD EPYC).", "r²SCAN optical spectrum in VASP, 4 runs (96 to 104 atoms): 468 to 607 s each on 16 vCPUs (AMD EPYC, Intel Xeon).", "r²SCAN response to a field in VASP (again, by damped steps, as the Born charges had missed their sum rule), 2 runs (96 to 104 atoms): 1,887 to 3,807 s each on 16 vCPUs (AMD EPYC)."]}